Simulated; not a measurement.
{"subject": "A step of wet etching: the Si–Si bond of SiF₃–SiH₂PH₂, attacked in water by HO₂⁻, as an oxidant, with 3 further water molecules", "context": "The cluster is a free molecule that stands for one site of phosphorus-doped silicon, with no lattice to hold it. The etchant is met in the SC-1 clean. Clusters and etchants are crossed systematically, so this needn't be a workable etch, and one step's rate isn't a film's etch rate.", "cluster_smiles": "F[Si:1](F)(F)[SiH2:2]P", "etchant_smiles": "[O-:3][OH:4]", "numbered_atoms": "1 is the centre, 2 leaves it, and 3 or an atom like it attacks, and parts from 4. Protons on N, O, S and halogens are free to move, so the names are of the starting forms.", "total_charge": -1, "method": {"search": "A learned potential (OrbMol-v2), with a correction for the solvent that we fitted to DFT, searched at random for the complexes, intermediates and saddles, with protons passing directly or by way of the other molecules. It kept only paths on which the named etchant breaks the named bond, though a water may bind the centre too, and which leave the cluster's other bonds whole. So an attack by another of the molecules, on another bond or on a capping group may be faster. Most of that search ran on a quicker network that we taught to copy the potential, which then refined the lowest. All structures are closed shells, so no path by way of radicals, or of the solid's own electrons and holes, was searched.", "structures_and_vibrations": "B3LYP-D4 in PySCF, in a C-PCM continuum of water with SMD's radii (but at least 2 Å for metals), then converged the lowest candidates, followed each saddle downhill to both its ends by relaxations in short steps, and gave the vibrations, by differences of its forces. Its basis is def2-SVP on H to F, and def2-TZVP on heavier atoms without the main groups' f functions, with diffuse functions on N, chalcogens and halogens. Every structure, vibration and energy here is from DFT or beyond. ", "energies": "Final energies are single points by PySCF, in the def2-TZVPD basis with density fitting, in SMD's continuum of water at 25 °C, with SMD18's radii for Br and I and at least 2 Å for each metal. Elements past Kr have def2's scalar-relativistic core potentials, and there is no other relativity, no spin–orbit coupling and no counterpoise correction. The second continuum is C-PCM, with 1.2 times the van der Waals radii (1.32 Å for H, and at least 2.4 Å for metals) and no surface tensions. The values in a vacuum are on the same structures. There most ions with two or more negative charges don't bind their last electrons, which only the basis holds in. CCSD(T) is a composite estimate of its basis limit in a vacuum, with ωB97M-V's solvation energy added: Hartree–Fock in quadruple zeta, MP2's correlation extrapolated from triple and quadruple zeta (both by PySCF), and Psi4's DLPNO-CCSD(T) less its local MP2 in triple zeta, with its normal cut-offs, but for a tight one on pairs and looser ones on triples. The bases are jun-cc-pV(n+d)Z for H, B to F and Al to Cl, cc-pwCVnZ for the d block, and aug-cc-pwCVnZ less its highest diffuse shell for the heavier p block, with core potentials from Cu on. The d block's outer cores and the heavier p block's d shells are correlated, and other cores are frozen. On 14 small reactions of ours, the local approximation was 0.014 eV (0.6% of their mean size) from canonical CCSD(T) on average, and at most 0.04 eV (3%), and bound every complex a little too weakly.", "charges_and_bond_orders": "Charges, Wiberg's bond orders (both in intrinsic atomic orbitals) and frontier levels are ωB97M-V's in SMD. Atoms are numbered by their lines in that point's own structure, and angles are in degrees.", "free_energies": "A free energy adds to each method's energy the zero-point and thermal terms of a rigid rotor and harmonic oscillator, with Grimme's free-rotor entropy for soft modes, at 1 mol/L. Each state is the lowest arrangement that was found for it, with no symmetry number or entropy of conformers, so values are for one bond. Changes of conformer and of hydrogen bonds, the moves of protons away from an intermediate's centre or within the reactants' and products' complexes, and a metal's uptake of water are all taken to be fast.", "barriers_and_rates": "The barrier is the largest rise in free energy along the path, from the separate reactants, their complex, or any intermediate that is reached before that rise's top. B3LYP-D4, with estimated thermal terms, judges which minima off the path are so reached. But where such a minimum seemed deep enough to raise the barrier, and its way in lay within about 30 kJ/mol of that top, ωB97M-V at 25 °C settles it for all methods. Every method's barrier is along the path that is lowest by ωB97M-V, which needn't be its own lowest. Rates are Eyring's, with no tunnelling or recrossing. The continuum is that of pure water at 25 °C at every temperature, which is a rough stand-in for a hot or concentrated bath, and its own entropy is counted in the energy. Bringing molecules together costs a gas's entropy here, so a barrier from the separate reactants probably grows too fast with temperature, by roughly 15 kJ/mol in 100 K, and these rates give no reliable activation energy."}, "known_errors": "These calculations missed their check against measurements, in every method. On 31 measured rates of molecules in water, ωB97M-V's barriers are 13 kJ/mol (17%) off on average, which is over a hundredfold in rate. It orders 49 of 53 clearly different pairs of molecules' rates rightly, but its differences are about as far off as the measured ones are large. Against 19 etch rates of Si, Ge and their compounds, each taken as one site's barrier, it's 27 kJ/mol (30%) off, and orders only 16 of 21 clear pairs rightly, so it doesn't predict selectivities. Its 22 activation energies are 30 kJ/mol (51%) too low on average. No molecule tested an oxidation, fluoride's attack on Si, or any bond of Si or Ge but Si–O, and nothing tested HfO₂, ZrO₂, a low-k film or any III–V compound but AlN. For Si–Si and Si–H bonds, ωB97M-V's barriers are 4 kJ/mol (5%) off on average against five etch rates of silicon, in baths with no oxidant. In our oxidations by peroxides, ωB97M-V is on average 14 kJ/mol (about 12% of the barrier) above CCSD(T) at 100 highest saddles whose O–O is over 1.7 Å, by up to 49, but on average level with it at 292 shorter ones. So a barrier with a long O–O is probably too high, and its choice between two mechanisms with unlike O–O lengths is unreliable. The products' complex is the lowest oxidised form that was found, which may lie further steps beyond the last saddle. In our own tests, three new searches in place of the one, with an earlier and less thorough way of following them up, moved 102 barriers by 4 kJ/mol (6%) on average, 13 of them by over 10, and by at most 26. Converging and vibrating the structures again in a triple-zeta basis on every atom moved 21 smaller cases' barriers by 1.2 kJ/mol (1.4%) on average, and by at most 4. The forces leave out the grid's response. Adding it, on a finer grid, moved 34 structures' free energies by 0.3 kJ/mol on average (0.4% of a typical barrier), and by at most 3.", "separate_reactants": {"about": "The zero of every level is the cluster alone at 1 mol/L, and the etchant together with its waters at 1 mol/L, each in the continuum. The etchant's waters are arranged as in a further search, for forms with fewer hydrogen bonds, whose softer vibrations lower the free energy. ", "cluster": {"centre": "Si2", "centre's_charge": 1.68, "centre's_neighbours": [{"atoms": "Si2–Si5", "group": "SiH₂(P), which leaves", "length_ang": 2.33, "bond_order": 0.91, "charge": 0.33}, {"atoms": "Si2–F1", "group": "F", "length_ang": 1.605, "bond_order": 0.64, "charge": -0.58, "hydrogen_bonds_accepted": 0, "angle_from_the_leaving_atom": 113}, {"atoms": "Si2–F3", "group": "F", "length_ang": 1.604, "bond_order": 0.64, "charge": -0.58, "hydrogen_bonds_accepted": 0, "angle_from_the_leaving_atom": 113}, {"atoms": "Si2–F4", "group": "F", "length_ang": 1.605, "bond_order": 0.65, "charge": -0.57, "hydrogen_bonds_accepted": 0, "angle_from_the_leaving_atom": 116}], "highest_filled_eV": -9.61, "lowest_empty_eV": 0.805}, "etchant_with_its_waters": {"molecules": "HO₂⁻ + 3 H₂O", "highest_filled_eV": -8.871, "imaginary_modes_counted_as_real_per_cm": ["54i"]}}, "mechanism": "oxidation in several steps", "lowest_path_found": [{"point": "the reactants' complex", "molecules": "Si₂H₄PF₃ + HO₂⁻ + 3 H₂O", "free_energy_at_25_C_kJ_per_mol": {"ωB97M-V": 28.8, "PBE0-D3(BJ)": 34.2, "r²SCAN-D4": 28.5, "LC-ωPBE-D3(BJ)": 33.7, "CCSD(T)": 34.1, "ωB97M-V in C-PCM": 31.1}, "energy_without_thermal_terms_by_ωB97M-V_kJ_per_mol": -33.1, "centre": "Si2", "centre's_charge": 1.65, "centre's_neighbours": [{"atoms": "Si2–Si5", "group": "SiH₂(P), which leaves", "length_ang": 2.326, "bond_order": 0.91, "charge": 0.33}, {"atoms": "Si2–F1", "group": "F", "length_ang": 1.627, "bond_order": 0.61, "charge": -0.6, "hydrogen_bonds_accepted": 0, "angle_from_the_leaving_atom": 106}, {"atoms": "Si2–F3", "group": "F", "length_ang": 1.61, "bond_order": 0.63, "charge": -0.57, "hydrogen_bonds_accepted": 0, "angle_from_the_leaving_atom": 121}, {"atoms": "Si2–F4", "group": "F", "length_ang": 1.609, "bond_order": 0.63, "charge": -0.58, "hydrogen_bonds_accepted": 0, "angle_from_the_leaving_atom": 118}], "imaginary_modes_counted_as_real_per_cm": ["72i"]}, {"point": "held point 1", "what": "No lower saddle was found for this part, in which Si2–O7 forms. In its place this is the structure relaxed with Si2–O7 held apart, from which DFT falls to the bonded side when it's let go.", "force_left_on_that_bond_eV_per_ang": 0.12, "free_energy_at_25_C_kJ_per_mol": {"ωB97M-V": 31.3, "PBE0-D3(BJ)": 35.0, "r²SCAN-D4": 28.9, "LC-ωPBE-D3(BJ)": 34.5, "CCSD(T)": 33.7, "ωB97M-V in C-PCM": 38.3}, "energy_without_thermal_terms_by_ωB97M-V_kJ_per_mol": -28.0, "centre": "Si2", "centre's_charge": 1.66, "centre's_neighbours": [{"atoms": "Si2–Si5", "group": "SiH₂(P), which leaves", "length_ang": 2.329, "bond_order": 0.91, "charge": 0.32}, {"atoms": "Si2–F1", "group": "F", "length_ang": 1.61, "bond_order": 0.64, "charge": -0.58, "hydrogen_bonds_accepted": 0, "angle_from_the_leaving_atom": 109}, {"atoms": "Si2–F3", "group": "F", "length_ang": 1.604, "bond_order": 0.64, "charge": -0.57, "hydrogen_bonds_accepted": 0, "angle_from_the_leaving_atom": 115}, {"atoms": "Si2–F4", "group": "F", "length_ang": 1.605, "bond_order": 0.64, "charge": -0.57, "hydrogen_bonds_accepted": 0, "angle_from_the_leaving_atom": 118}, {"atoms": "Si2–O7", "group": "O(O)", "length_ang": 3.366, "bond_order": 0, "charge": -0.55, "hydrogen_bonds_accepted": 3, "angle_from_the_leaving_atom": 75}]}, {"point": "intermediate 1", "what": "an adduct", "molecules": "Si₂H₅PO₂F₃⁻ + 3 H₂O", "free_energy_at_25_C_kJ_per_mol": {"ωB97M-V": -45.2, "PBE0-D3(BJ)": -40.5, "r²SCAN-D4": -49.4, "LC-ωPBE-D3(BJ)": -38.5, "CCSD(T)": -40.0, "ωB97M-V in C-PCM": -52.3}, "energy_without_thermal_terms_by_ωB97M-V_kJ_per_mol": -124.3, "centre": "Si2", "centre's_charge": 1.65, "centre's_neighbours": [{"atoms": "Si2–Si5", "group": "SiH₂(P), which leaves", "length_ang": 2.358, "bond_order": 0.84, "charge": 0.27}, {"atoms": "Si2–F1", "group": "F", "length_ang": 1.644, "bond_order": 0.59, "charge": -0.6, "hydrogen_bonds_accepted": 0, "angle_from_the_leaving_atom": 129}, {"atoms": "Si2–F3", "group": "F", "length_ang": 1.652, "bond_order": 0.57, "charge": -0.6, "hydrogen_bonds_accepted": 1, "angle_from_the_leaving_atom": 123}, {"atoms": "Si2–F4", "group": "F", "length_ang": 1.709, "bond_order": 0.49, "charge": -0.65, "hydrogen_bonds_accepted": 0, "angle_from_the_leaving_atom": 89}, {"atoms": "Si2–O7", "group": "O(O)", "length_ang": 1.772, "bond_order": 0.55, "charge": -0.56, "hydrogen_bonds_accepted": 1, "angle_from_the_leaving_atom": 85}]}, {"point": "saddle 1", "what": "Between the two ends of its descents, Si2–O11 forms, Si5–O7 forms, Si2–Si5 breaks, O7–O8 breaks and H21 moves from O11 to O8.", "unstable_mode_per_cm": "406i", "that_mode_mostly_changes": ["O7–O8", "Si5–O7"], "free_energy_at_25_C_kJ_per_mol": {"ωB97M-V": -8.5, "PBE0-D3(BJ)": -18.8, "r²SCAN-D4": -51.0, "LC-ωPBE-D3(BJ)": 12.6, "CCSD(T)": -17.4, "ωB97M-V in C-PCM": -13.2}, "energy_without_thermal_terms_by_ωB97M-V_kJ_per_mol": -79.9, "centre": "Si2", "centre's_charge": 1.75, "centre's_neighbours": [{"atoms": "Si2–Si5", "group": "SiH₂(P), which leaves", "length_ang": 2.445, "bond_order": 0.65, "charge": 0.29}, {"atoms": "Si2–F1", "group": "F", "length_ang": 1.641, "bond_order": 0.57, "charge": -0.6, "hydrogen_bonds_accepted": 0, "angle_from_the_leaving_atom": 93}, {"atoms": "Si2–F3", "group": "F", "length_ang": 1.668, "bond_order": 0.55, "charge": -0.61, "hydrogen_bonds_accepted": 0, "angle_from_the_leaving_atom": 167}, {"atoms": "Si2–F4", "group": "F", "length_ang": 1.645, "bond_order": 0.56, "charge": -0.59, "hydrogen_bonds_accepted": 1, "angle_from_the_leaving_atom": 96}, {"atoms": "Si2–O7", "group": "O(O)", "length_ang": 1.674, "bond_order": 0.72, "charge": -0.59, "hydrogen_bonds_accepted": 0, "angle_from_the_leaving_atom": 73}], "other_changing_bonds": [{"atoms": "Si5–O7", "length_ang": 2.528, "bond_order": 0.16}, {"atoms": "O7–O8", "length_ang": 1.643, "bond_order": 0.77}]}, {"point": "the products' complex", "molecules": "Si₂H₅PO₂F₃⁻ + 3 H₂O", "free_energy_at_25_C_kJ_per_mol": {"ωB97M-V": -597.2, "PBE0-D3(BJ)": -567.5, "r²SCAN-D4": -584.4, "LC-ωPBE-D3(BJ)": -585.8, "CCSD(T)": -601.5, "ωB97M-V in C-PCM": -600.7}, "energy_without_thermal_terms_by_ωB97M-V_kJ_per_mol": -683.4, "centre": "Si2", "centre's_charge": 1.99, "centre's_neighbours": [{"atoms": "Si2–Si5", "group": "SiH₂(O)(P), which leaves", "length_ang": 3.072, "bond_order": 0, "charge": 1.0}, {"atoms": "Si2–F1", "group": "F", "length_ang": 1.714, "bond_order": 0.5, "charge": -0.65, "hydrogen_bonds_accepted": 0}, {"atoms": "Si2–F3", "group": "F", "length_ang": 1.641, "bond_order": 0.59, "charge": -0.6, "hydrogen_bonds_accepted": 0}, {"atoms": "Si2–F4", "group": "F", "length_ang": 1.711, "bond_order": 0.48, "charge": -0.63, "hydrogen_bonds_accepted": 1}, {"atoms": "Si2–O7", "group": "O(Si)", "length_ang": 1.657, "bond_order": 0.68, "charge": -1.02, "hydrogen_bonds_accepted": 0}, {"atoms": "Si2–O8", "group": "OH", "length_ang": 1.677, "bond_order": 0.69, "charge": -0.89, "hydrogen_bonds_accepted": 1}]}], "barrier": {"at_25_C_kJ_per_mol": {"ωB97M-V": 36.7, "PBE0-D3(BJ)": 35.0, "r²SCAN-D4": 28.9, "LC-ωPBE-D3(BJ)": 51.2, "CCSD(T)": 34.1, "ωB97M-V in C-PCM": 39.2}, "range_over_the_methods_kJ_per_mol": 22.3, "that_range_as_percent_of_ωB97M-V's_barrier": 61, "by_ωB97M-V_it_runs": "from intermediate 1 to saddle 1", "its_parts_by_ωB97M-V_kJ_per_mol": {"energy_in_a_vacuum": 21.8, "the_continuum": 22.6, "zero_point_energy": -6.8, "thermal_enthalpy": 0.8, "minus_T_times_entropy": -1.7}, "the_same_rise_by_the_structures'_B3LYP-D4_kJ_per_mol": 22.8}, "rates": [{"celsius": 25, "barrier_by_ωB97M-V_kJ_per_mol": 36.7, "log10_of_the_rate_per_second_with_1_mol_per_L_of_etchant": {"ωB97M-V": 6.4, "PBE0-D3(BJ)": 6.7, "r²SCAN-D4": 7.7, "LC-ωPBE-D3(BJ)": 3.8, "CCSD(T)": 6.8, "ωB97M-V in C-PCM": 5.9}}, {"celsius": 80, "barrier_by_ωB97M-V_kJ_per_mol": 41.3, "log10_of_the_rate_per_second_with_1_mol_per_L_of_etchant": {"ωB97M-V": 6.8, "PBE0-D3(BJ)": 6.2, "r²SCAN-D4": 7.1, "LC-ωPBE-D3(BJ)": 5.3, "CCSD(T)": 6.4, "ωB97M-V in C-PCM": 5.7}}], "net_reaction": {"about": "That bond's reaction with the neutral reagent, between separate molecules in the continuum with no explicit water, each at 1 mol/L but for water, which is pure. The path's own products may differ from these, as by taking up water. Against eight measured equilibria, ωB97M-V's net reactions are 28 kJ/mol (109%) too favourable for the four in which HF replaces a borate's OH, and 6 (47%) off on average for the rest.", "smiles": "F[Si](F)(F)[SiH2]P + OO >> F[Si](F)(F)O[SiH2]P + O", "free_energy_at_25_C_kJ_per_mol": {"ωB97M-V": -536.4, "PBE0-D3(BJ)": -512.5, "r²SCAN-D4": -528.7, "LC-ωPBE-D3(BJ)": -526.0, "CCSD(T)": -549.3, "ωB97M-V in C-PCM": -538.8}, "energy_without_thermal_terms_by_ωB97M-V_kJ_per_mol": -554.1}, "other_saddles_or_held_points": {"about": "These are the structures' own B3LYP-D4 energies, with no thermal terms, above the reactants' complex. None is on the paths above.", "list": [{"between": ["intermediate 1", "an adduct"], "is_a_saddle": true, "energy_kJ_per_mol": -55.5, "changing_bonds_ang": ["Si–O 3.10"]}, {"between": ["the products' complex", "an adduct"], "is_a_saddle": true, "energy_kJ_per_mol": -42.0, "changing_bonds_ang": ["Si–Si 2.47", "Si–O 2.48", "O–O 1.67"]}, {"between": ["an adduct", "an adduct"], "is_a_saddle": true, "energy_kJ_per_mol": -27.8, "changing_bonds_ang": ["Si–O 1.87", "O–H 1.47", "O–H 1.24", "O–H 1.04", "O–H 1.49", "O–H 1.18", "O–H 1.05"]}, {"between": ["intermediate 1", "an adduct"], "is_a_saddle": true, "energy_kJ_per_mol": -16.4, "changing_bonds_ang": ["Si–O 1.94", "O–H 1.36", "O–H 1.55", "O–H 1.03", "O–H 1.10"]}]}, "starts_in_the_search": 7135, "series": ["SiF₃ bound to a substituted Si, in which what changes is the group that leaves", "SiF₃–SiH₂PH₂ with each etchant"], "structures_ang": {"the separate cluster": ["F 1.701 1.637 0.075", "Si 0.155 1.403 0.437", "F -0.658 2.142 -0.732", "F -0.099 2.301 1.743", "Si -0.391 -0.852 0.641", "P 0.024 -1.942 -1.301", "H 0.437 -1.407 1.738", "H -1.831 -0.932 0.984", "H 1.312 -1.366 -1.476", "H -0.649 -0.984 -2.107"], "the reactants' complex": ["F 0.462 -0.685 3.845", "Si 0.248 -0.115 2.335", "F -1.308 0.290 2.403", "F 1.121 1.234 2.420", "Si 0.987 -1.792 0.902", "P 3.011 -1.278 0.016", "O -0.950 0.571 -0.977", "O -0.091 1.036 0.103", "O -2.134 2.750 -1.844", "O -2.943 -0.851 0.063", "O 0.633 -0.541 -2.780", "H -0.006 -2.038 -0.162", "H 1.159 -3.025 1.712", "H 3.613 -1.013 1.277", "H 2.712 0.081 -0.264", "H 0.731 1.289 -0.350", "H -1.663 1.917 -1.522", "H -1.555 3.112 -2.529", "H -2.175 -0.316 -0.301", "H -2.894 -0.712 1.019", "H 0.034 -0.117 -2.093", "H 1.008 0.203 -3.274"], "held point 1": ["F 3.475 1.012 -1.104", "Si 2.007 0.811 -0.477", "F 2.288 0.097 0.931", "F 1.546 2.304 -0.110", "Si 0.695 -0.424 -1.952", "P 1.600 -2.494 -2.153", "O -0.981 0.494 1.041", "O -0.653 1.160 2.302", "O -1.555 2.471 -0.594", "O -3.537 -0.203 1.214", "O -0.245 -2.001 1.410", "H -0.703 -0.508 -1.489", "H 0.771 0.268 -3.262", "H 1.791 -2.679 -0.757", "H 2.916 -2.015 -2.395", "H -1.495 1.150 2.787", "H -1.309 1.717 0.029", "H -0.729 2.957 -0.728", "H -2.566 0.041 1.145", "H -3.542 -1.072 1.641", "H 0.710 -2.052 1.265", "H -0.484 -1.033 1.259"], "intermediate 1": ["F -2.089 2.270 -1.718", "Si -0.971 1.856 -0.585", "F 0.525 1.889 -1.286", "F -0.793 3.494 -0.127", "Si -1.312 1.298 1.680", "P 0.693 0.858 2.681", "O -1.168 0.122 -0.891", "O -0.955 -0.328 -2.267", "O 1.738 -0.627 -2.073", "O 1.918 -2.371 0.037", "O -0.784 -2.271 0.368", "H -2.155 0.095 1.917", "H -1.918 2.419 2.449", "H 1.185 0.036 1.632", "H 1.333 2.037 2.210", "H 0.025 -0.508 -2.266", "H 1.873 -1.250 -1.316", "H 1.816 0.261 -1.687", "H 0.945 -2.411 0.221", "H 2.161 -3.266 -0.247", "H -0.970 -1.380 -0.017", "H -1.098 -2.224 1.283"], "saddle 1": ["F -2.308 -1.272 1.850", "Si -1.193 -0.273 1.179", "F -1.664 1.015 2.129", "F -1.836 0.389 -0.182", "Si -0.032 -2.107 0.054", "P -1.430 -3.200 -1.387", "O 0.425 -0.154 1.593", "O 0.987 1.038 2.576", "O 2.068 1.036 -1.616", "O -0.471 0.845 -2.723", "O 1.857 2.675 0.572", "H 1.143 -1.727 -0.775", "H 0.426 -3.150 1.014", "H -2.537 -3.275 -0.499", "H -1.894 -2.036 -2.057", "H 0.137 1.392 2.903", "H 2.243 0.149 -1.264", "H 1.996 1.615 -0.815", "H 0.435 0.918 -2.338", "H -1.037 0.673 -1.953", "H 1.526 2.122 1.325", "H 1.158 3.329 0.416"], "the products' complex": ["F 2.688 1.247 -0.181", "Si 2.001 -0.184 0.465", "F 3.493 -0.866 0.467", "F 1.390 -1.619 1.169", "Si 0.505 0.482 -2.135", "P -0.858 2.186 -1.547", "O 1.051 -0.418 -0.872", "O 1.443 0.662 1.800", "O -2.549 -1.892 -1.290", "O -1.365 -1.899 1.195", "O -1.302 0.679 2.247", "H 1.625 1.036 -2.934", "H -0.291 -0.431 -2.993", "H -0.036 2.651 -0.485", "H -1.689 1.379 -0.722", "H 1.679 1.601 1.778", "H -1.852 -1.775 -1.952", "H -1.489 -1.000 1.580", "H -0.392 -1.963 1.122", "H -2.077 -1.886 -0.420", "H -1.652 1.299 1.589", "H -0.326 0.710 2.119"]}, "run_times": ["search by a learned potential (OrbMol-v2) plus a model of solvation, 3 runs (11 to 22 atoms): 103 to 1,634 s each on 16 vCPUs (AMD EPYC, Intel Xeon).", "convergence of saddles, with the descents to their ends, by B3LYP-D4 in C-PCM water, in PySCF, 7 runs (22 atoms): 316 to 1,207 s each on 8 vCPUs (AMD EPYC, Intel Xeon).", "relaxation of the lowest candidates by B3LYP-D4 in C-PCM water, in PySCF, 6 runs (22 atoms): 37 to 538 s each on 8 vCPUs (AMD EPYC, Intel Xeon).", "vibrations by B3LYP-D4 in C-PCM water, in PySCF, 5 runs (22 atoms): 447 to 819 s each on 16 vCPUs (AMD EPYC, Intel Xeon).", "def2-TZVPD single points in PySCF, in four functionals in SMD water, and in ωB97M-V also in C-PCM and a vacuum, 12 runs (3 to 22 atoms): 18 to 1,206 s each on 4 vCPUs (AMD EPYC, Intel Xeon).", "search by a learned potential (OrbMol-v2) plus a model of solvation, 3 runs (3 to 10 atoms): 10 to 60 s each on 4 vCPUs (AMD EPYC).", "relaxation of the lowest candidates by B3LYP-D4 in C-PCM water, in PySCF, 5 runs (3 to 12 atoms): 17 to 309 s each on 4 vCPUs (AMD EPYC, Intel Xeon).", "vibrations by B3LYP-D4 in C-PCM water, in PySCF, 5 runs (3 to 12 atoms): 7 to 348 s each on 4 vCPUs (AMD EPYC, Intel Xeon)."]}